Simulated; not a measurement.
{"formula": "Mg6Ag2In", "space_group": "Immm", "property": "electric field gradients and quadrupole couplings", "method": {"name": "r²SCAN", "program": "dft", "known_error": "In our tests on 74 crystals, 83 quadrupole couplings of various elements lay typically 10% from the measured ones, and within 25% four times in five, though small ones can be far off."}, "notes": ["The gradients are for atoms at rest. Vzz is the tensor's principal value of largest size. A coupling is the size of eQVzz/h, for the isotope's tabulated quadrupole moment Q (Stone, IAEA, INDC(NDS)-0833, 2021). A site's number counts its element's sites in the structure's order.", "Spin–orbit coupling is left out, which can move the gradients at and beside In. In our tests it moved some heavy elements' by next to nothing, and Bi's in Bi₂Se₃ by over half."], "caution": "Some of these results are doubtful; see the notes after them.", "values": {"sites": {"Mg1": {"Vzz_1e21_V_per_m2": -0.44, "asymmetry": 0.38, "isotope": "25Mg", "quadrupole_coupling_size_MHz": 2.13, "highest_NQR_line_MHz": 0.621}, "Mg2": {"Vzz_1e21_V_per_m2": 1.11, "asymmetry": 0.23, "isotope": "25Mg", "quadrupole_coupling_size_MHz": 5.36, "highest_NQR_line_MHz": 1.59}, "Mg3": {"Vzz_1e21_V_per_m2": -1.5, "asymmetry": 0.22, "isotope": "25Mg", "quadrupole_coupling_size_MHz": 7.21, "highest_NQR_line_MHz": 2.14}, "Ag1": {"Vzz_1e21_V_per_m2": 6.7, "asymmetry": 0.05}, "Ag2": {"Vzz_1e21_V_per_m2": -1.86, "asymmetry": 0.3}, "In1": {"Vzz_1e21_V_per_m2": 5.45, "asymmetry": 0.46, "Vzz_axis": "along b", "isotope": "115In", "quadrupole_coupling_size_MHz": 102, "highest_NQR_line_MHz": 16.7}, "In2": {"Vzz_1e21_V_per_m2": 3.95, "asymmetry": 0.65, "Vzz_axis": "along a", "isotope": "115In", "quadrupole_coupling_size_MHz": 73.8, "highest_NQR_line_MHz": 11.9}}}, "structure": {"cell": {"a": 8.543, "b": 9.031, "c": 10.016}, "sites": [["Mg", "8l", 0, 0.2054, 0.1655], ["Mg", "8m", 0.302, 0, 0.25], ["Mg", "8n", 0.3117, 0.2905, 0], ["Ag", "4e", 0.1671, 0, 0], ["Ag", "4i", 0, 0, 0.3624], ["In", "2b", 0, 0.5, 0.5], ["In", "2d", 0.5, 0, 0.5]], "relaxed_in": "r²SCAN", "starting_structure": "a calculated one from the Alexandria database"}, "ground_state": {"method": "r²SCAN", "program": "dft", "energy_above_hull_meV_per_atom": 41, "magnetic_order": "none"}, "notes_on_the_results": {"notes": ["At In2, a coarser mesh of k-points changes the gradient by 9%.", "By Löwdin's projections, In1's p orbital along the axis of Vzz holds 1.19 electrons, and the two across it 1.25 each on average; In2's p orbital along the axis of Vzz holds 1.22 electrons, and the two across it 1.31 each on average. These counts move charge from anions to cations, so they compare only between sites with like neighbours, and to about 0.03 electron. In our tests an imbalance of under 0.2 electron followed the gradient poorly.", "At Mg1, Mg2, Mg3, Ag1 and Ag2, a coarser mesh of k-points may change the gradient by up to a quarter, or by 0.04 × 10²¹ V/m² where it is small."]}, "run_times": {"this_property": ["r²SCAN single point with electric field gradients, 2 runs (18 atoms): 13 s (500 k-points) and 22 s (256 k-points) on 16 vCPUs.", "r²SCAN single point (18 atoms, 256 k-points): 13 s on 16 vCPUs (AMD EPYC).", "Together these used 13 vCPU-minutes."]}}